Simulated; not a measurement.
{"formula": "MnPS3", "space_group": "C2/m", "property": "the band gap in LAK, TASK, mTASK or HLE17, semilocal stand-ins for a hybrid", "method": {"name": "a meta-GGA made for gaps, starting from the crystal as relaxed in r²SCAN+rVV10", "program": "VASP 6.6.1", "settings": {"functional": "HLE17"}, "run_in": "HLE17", "in_general": "Each meta-GGA is self-consistent on the ground state's structure and magnetic order, without spin–orbit coupling. Against measured gaps, our mean signed errors for s–p semiconductors and for insulators over 4.5 eV were: TASK +0.1 and −0.5 eV, mTASK +0.4 and +0.5, LAK −0.2 and −2.4, HLE17 −0.3 and −1.7, and r²SCAN −0.6 and −2.5. All were low for oxides with empty d shells, and TASK averaged −0.7 in oxides and fluorides. VASP gives the levels, and our own scripts find the band edges. Any check in GPAW calls Libxc through a wrapper of our own for LAK and HLE17, and makes some of its PAW files afresh.", "caveats": ["HLE17's authors scaled its exchange and correlation empirically, partly to match semiconductors' measured band gaps, and this crystal may have been among those used."]}, "structure": {"cell": {"a": 6.03, "b": 10.45, "c": 6.781, "beta": 107.02}, "sites": [["Mn", "4g", 0, 0.1673, 0], ["P", "4i", 0.4438, 0, 0.8305], ["S", "4i", 0.2558, 0, 0.248], ["S", "8j", 0.2449, 0.3373, 0.2497]], "relaxed_in": "r²SCAN+rVV10", "starting_structure": "a calculated one from the Materials Project"}, "values": {"band_gap_in_HLE17_in_eV": 2.3, "excess_of_the_least_direct_gap_over_the_band_gap_in_HLE17_in_eV": 0.04}, "notes_on_the_results": {"notes": ["Band gap in HLE17, by VASP, on the structure and in the magnetic order that r²SCAN+rVV10 gave: 2.30 eV, indirect, from a point near k = (0.38, 1, −0.3) to a point near k = (0.66, 0, −0.41). At their nearest, the two edges' k-points lie 0.29 Å⁻¹ apart. The least direct gap is 2.34 eV, at a point near k = (0.34, 1, −0.34). Here k is in the reciprocal axes of the conventional cell.", "Band gap in r²SCAN+rVV10 itself, by our DFT code in the ground state: 1.88 eV, indirect, from a point near k = (0.4, 1, −0.31) to a point near k = (0.65, 0, −0.39).", "Moments within atomic spheres in HLE17: Mn 4.48 μB (r²SCAN+rVV10 has 4.33)."]}, "run_times": {"this_calculation": ["VASP, HLE17 ground state and band-edge search, including its r²SCAN start (10 atoms, 48 k-points, spin-polarised): 11 min on 16 vCPUs (AMD EPYC)."]}}